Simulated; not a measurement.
{"property": "formation energy and charge levels of a defect in a 2D semiconductor or insulator", "host": "monolayer HfS₂ (1T)", "formula": "HfS2", "defect": "Cu on a site of S", "symbol": "Cu_S", "series": ["Atoms on a site of S, in monolayer HfS₂, with what is put in changing", "Monolayers with Cu on the site of an anion, with the host changing"], "method": "Plane-wave PAW DFT in our DFT code, on a free-standing monolayer that repeats only in its plane, with no symmetry and no vibrations. r²SCAN+rVV10 made 50 rough relaxations in a cell of 36 sites at one k-point, from different sites, remade bonds, random moves and net spins, and from the lowest neutral shapes among 120 relaxations in a learned potential. The search had no starts from the learned potential PET-MAD. In 3,051 other cases its starts gave a neutral form over 0.1 eV (4% of a typical gap) below the other first starts' in 1.0%, and such a form of another defect in 2.4%. That test covered only neutral states. r²SCAN+rVV10 relaxed the lowest few at each charge in the main cell of 108 sites at Γ, and HSE06, which has no dispersion here, relaxed the lowest few of those, and each charge's shape at the next. r²SCAN+rVV10 also tried HSE06's lowest. rev-vdW-DF2 relaxed only r²SCAN+rVV10's lowest, or failing that HSE06's. Each of these three functionals has its own lattice, which is held. Forces were brought under 0.025 eV/Å. The charges from −2 to +2 were tried. The screened hybrid is a single point on HSE06's structure. It is r²SCAN with a share of exact exchange that follows the sheet's calculated screening, from 10% at short range to 100% at long range. Spin–orbit coupling is only in the values that name it, which are single points with any moment along the normal. Each listed charge's lowest state in the main cell was tested by our DFT code's search for lower electronic states. A charged cell is corrected to a lone defect by our own form of the dielectric-slab correction (after Komsa and others, Phys. Rev. X 4, 031044), with r²SCAN+rVV10's static polarisabilities and the far atoms' potentials.", "lab_check_and_known_error": "This kind missed its lab check for levels, sites and ionisation energies, and passed it for the type of doping. The levels were measured by tunnelling in Mo and W dichalcogenides on substrates, while these sheets are free, and are themselves uncertain by 0.1 to 0.35 eV. With spin–orbit shifts added, HSE06's one-electron levels missed 21 measured depths by 0.30 eV on average (14% of the gap, against a mark of 10%), mostly by being shallower, and ordered 87% of clearly different pairs rightly. Its charge transition levels missed 12 by 0.29 eV (15%), the screened hybrid's by 0.27 (14%), and both ordered only 55% rightly. HSE06 had the measured type of doping in 24 of 26 cases, and the site, shape or spin in 10 of 14, some of them measured on thicker crystals, and two hosts' ionisation energies missed by 3% on average. Before doubtful measurements were set aside those were 25 of 29, 10 of 15 and, for three hosts, 6%. No formation energy was checked against a measurement. In r²SCAN+rVV10, and mostly in Mo and W dichalcogenides, a cell about twice as large moved formation energies and levels by 0.02 eV on average (under 1% of the mean energy or gap), though a shallow carrier's can move by 0.2. In that functional VASP repeated 49 formation energies to 0.02 eV on average (0.7% of their mean size), and 99 levels to under 0.01 eV (0.3% of the gap). In 59 cases from across this kind, a search with three times the starts found an HSE06 state that was over 0.1 eV lower (4% of a typical gap) at 10 of 195 charges, by up to 0.85 eV, though at none in a Mo or W dichalcogenide.", "definitions": "A defect counts as named while its guests stay near their sites and no other atom leaves its own by most of a bond. Other defects of the same atoms, such as swaps, weren't searched in full. Charge transition levels are thermodynamic, between the lowest shapes and spins found at each charge, and include the weakly screened energy of charging a sheet in vacuum. Of the band gaps, only the screened hybrid's and G₀W₀'s have that energy too, so a level just beyond another method's edge (a negative depth) can be inside a free sheet's gap. The screened hybrid's depths can be a few tenths of an eV too large, as its gap is mostly wider than G₀W₀'s and lacks spin–orbit coupling. A substrate or a dielectric would narrow the gap, and make donors and acceptors shallower. A carrier spreads over the cell if its mean weight on the outer half of the atoms is over 60% of that on all. A charge that is only such a carrier isn't counted, and a method that doesn't hold a charge has no value for its levels. A defect that is positive at mid-gap acts as a donor, and one that is negative as an acceptor, while a neutral one may still be a deep trap. There two charges are given where a level lies within 0.1 eV, and a neutral defect's spread carrier counts as given up. The screening length is 2π times the in-plane polarisability. One-electron levels are Kohn–Sham eigenvalues above that method's valence band, aligned by the far atoms with no charge correction. They're among the ten bands on either side of the last filled one, less those that spread over the cell. Without spin or spin–orbit coupling each holds two electrons. HSE06's solid reservoirs have r²SCAN+rVV10's cells, which are scaled to its own minimum unless they hold layers, chains or molecules. In a limit that is rich in one of the host's elements, the monolayer sets the other's, and no further compound is considered. A method in which the monolayer is unstable against its elements has no such limits. Heights count from the bent sheet, and nearest atoms are in Å from the defect's middle, with z along the normal. Moments are Hirshfeld's. A small v is a vacancy.", "notes": ["At the charge +2 the atoms ended in HSE06 as another defect than when neutral, or didn't settle, so the levels and the stable charges leave it out.", "At the charge -1, r²SCAN+rVV10 didn't hold a further electron at the defect.", "At the charge -2, r²SCAN+rVV10 didn't hold a further electron at the defect."], "host_values": {"lattice_constants_Å": {"HSE06": [3.649], "r²SCAN+rVV10": [3.633], "rev-vdW-DF2": [3.629]}, "bonds_in_HSE06_Å": {"Hf–S": [2.55]}, "band_gap_eV": {"HSE06": 2.18, "screened hybrid": 3.05, "r²SCAN+rVV10": 1.63, "rev-vdW-DF2": 1.22, "r²SCAN+rVV10 with spin–orbit coupling": 1.56, "G₀W₀ from r²SCAN, on HSE06's structure": 3.04}, "valence_band_from_the_vacuum_eV": {"HSE06": -7.06, "screened hybrid": -7.5, "r²SCAN+rVV10": -6.71, "rev-vdW-DF2": -6.52, "r²SCAN+rVV10 with spin–orbit coupling": -6.64}, "static_screening_length_in_r²SCAN+rVV10_Å": 101.8, "carriers_trapped_by_the_perfect_sheet": {"about": "In the same cells and methods, the sheet with no defect was searched for a pair of holes or of electrons that traps itself, from joined atoms and broken bonds, and in HSE06 for a single carrier, from a few distortions. A positive depth means that they are lower trapped than in the band, and a negative one that the state is metastable. No barrier to trapping was calculated, and none of this was checked against a measurement.", "states": [{"carriers": "two holes", "structure_in_HSE06": "Of the host's atoms, these have drawn together: S–S from 3.65 to 2.09 Å. Of the host's atoms, these have drawn apart: Hf–S from 2.55 to 3.66 Å (×2). The sheet bends by 0.2 Å across the cell.", "transition": "(+2/0)", "above_the_valence_band_eV": {"HSE06": -0.27, "screened hybrid": 0.06, "r²SCAN+rVV10": -0.7}}]}, "formation_energy_eV_per_formula_unit": {"HSE06": -5.32, "r²SCAN+rVV10": -5.21, "rev-vdW-DF2": -4.72}}, "formation_energy_when_neutral_eV": {"caution": "Some of these results are doubtful; see the notes after them.", "from fcc Cu and α-S": {"HSE06": 4.2, "r²SCAN+rVV10": 4.44, "rev-vdW-DF2": 3.7}, "on the two limits": "They are lower bounds, since a guest's own compounds with the host's elements may form first, which can raise them by several eV.", "Hf-rich, with Cu from fcc Cu": {"HSE06": 1.54, "r²SCAN+rVV10": 1.84, "rev-vdW-DF2": 1.35}, "S-rich, with Cu from fcc Cu": {"HSE06": 4.2, "r²SCAN+rVV10": 4.44, "rev-vdW-DF2": 3.7}, "notes_on_the_results": {"caution": ["A carrier spreads over the cell, so this value depends on the cell's size. In r²SCAN+rVV10 it moves by +0.16 eV from Γ to the zone's boundary."]}}, "charge_with_the_Fermi_level_at_mid_gap": {"HSE06": "+1", "screened hybrid": "+1", "r²SCAN+rVV10": "+1", "rev-vdW-DF2": "+1"}, "charges_stable_within_the_gap": {"HSE06": [1, 0], "screened hybrid": [1, 0]}, "charge_transition_levels": [{"transition": "(+1/0)", "caution": "Some of these results are doubtful; see the notes after them.", "from_the_vacuum_eV": {"HSE06": -5.13, "screened hybrid": -5.1, "r²SCAN+rVV10": -5.29, "rev-vdW-DF2": -5.5, "r²SCAN+rVV10 with spin–orbit coupling": -5.29}, "above_the_valence_band_eV": {"HSE06": 1.93, "screened hybrid": 2.4, "r²SCAN+rVV10": 1.41, "rev-vdW-DF2": 1.02, "r²SCAN+rVV10 with spin–orbit coupling": 1.35}, "below_the_conduction_band_eV": {"HSE06": 0.25, "screened hybrid": 0.66, "r²SCAN+rVV10": 0.21, "rev-vdW-DF2": 0.2, "r²SCAN+rVV10 with spin–orbit coupling": 0.21}, "notes_on_the_results": {"caution": ["A carrier spreads over the cell, so this is a shallow, band-like level whose depth is mostly set by the cell's size, above all in the screened hybrid. In r²SCAN+rVV10 it moves by +0.06 eV from Γ to the zone's boundary."]}}], "agreement_of_the_methods": "HSE06, r²SCAN+rVV10 and rev-vdW-DF2 agree on the sign of the formation energy from the elements, and span 0.74 eV, or 17% of the largest. HSE06, screened hybrid, r²SCAN+rVV10 and rev-vdW-DF2 agree on its charge at mid-gap. From the vacuum, the 4 functionals' (+1/0) levels span 0.40 eV, or 18% of HSE06's gap.", "states": [{"charge": 1, "method": "HSE06", "net_spin_μB": 0, "structure": "One Cu lies 0.20 Å outwards from a site of S, with 3 Hf at 2.84 Å. The sheet bends by 0.2 Å across the cell.", "Bader_charges_e": ["Cu -0.34"], "one_electron_levels_in_the_gap_eV": {"HSE06": ["0.09: filled, 49% on S, 33% on Cu, 18% on Hf"], "r²SCAN+rVV10 with spin–orbit coupling": []}, "charge_correction_eV": 0.5, "nearest_atoms": ["Cu 0.00 0.00 1.43", "Hf 0.00 -2.20 -0.36", "Hf 1.91 1.10 -0.36", "Hf -1.91 1.10 -0.36", "S -1.78 3.05 1.25", "S -3.53 0.02 1.25", "S 1.75 -3.07 1.25", "S 3.53 0.01 1.25", "S 1.78 3.05 1.25", "S -1.75 -3.07 1.25", "S 1.84 -1.06 -1.66", "S 0.00 2.13 -1.66", "S -1.84 -1.06 -1.66"]}, {"charge": 0, "method": "HSE06", "net_spin_μB": 1, "structure": "One Cu lies 0.20 Å outwards from a site of S, with 3 Hf at 2.84 Å. The sheet bends by 0.2 Å across the cell.", "Bader_charges_e": ["Cu -0.36"], "electrons_spread_over_the_cell": 1, "one_electron_levels_in_the_gap_eV": {"HSE06": ["0.04: up, filled, 49% on S, 33% on Cu, 18% on Hf", "0.05: down, filled, 49% on S, 33% on Cu, 18% on Hf"], "r²SCAN+rVV10 with spin–orbit coupling": []}, "nearest_atoms": ["Cu 0.00 0.00 1.44", "Hf -1.91 1.11 -0.34", "Hf 0.00 -2.19 -0.34", "Hf 1.91 1.11 -0.34", "S -1.75 -3.06 1.27", "S 1.75 -3.06 1.27", "S -1.78 3.06 1.27", "S 3.54 0.03 1.27", "S 1.79 3.06 1.27", "S -3.54 0.03 1.27", "S 0.00 2.14 -1.64", "S -1.85 -1.06 -1.64", "S 1.85 -1.06 -1.64"]}], "run_times": ["r²SCAN+rVV10 single point in our DFT code (36 atoms): 14 s on 4 vCPUs (AMD EPYC).", "r²SCAN+rVV10 rough relaxations of the search, up to eight in turn, in our DFT code, 12 runs (36 atoms): 61 to 1,139 s each on 4 vCPUs (AMD EPYC 9755).", "relaxations with a learned potential, and not DFT (36 atoms): 2 s on one shared H100.", "r²SCAN+rVV10 single point in our DFT code, 5 runs (108 atoms): 43 to 211 s each on 16 vCPUs (AMD EPYC, AMD EPYC 9755, Intel Xeon 6975P-C).", "r²SCAN+rVV10 relaxation in our DFT code, 5 runs (108 atoms): 136 to 390 s each on 16 vCPUs (AMD EPYC 9755).", "HSE06 single point in our DFT code (108 atoms): 17 s on one H200.", "HSE06 relaxation in our DFT code, 5 runs (108 atoms): 14 to 29 s each on one H100.", "HSE06 search for a lower electronic state in our DFT code, 3 runs (108 atoms): 41 to 64 s each on one H100.", "r²SCAN+rVV10 search for a lower electronic state in our DFT code, 3 runs (108 atoms): 421 to 466 s each on 16 vCPUs (AMD EPYC 9755).", "screened hybrid single point in our DFT code (108 atoms): 38 s on one H200.", "screened hybrid single point with a search for a lower electronic state in our DFT code, 3 runs (108 atoms): 54 to 156 s each on one H100.", "rev-vdW-DF2 single point in our DFT code (108 atoms): 30 s on 16 vCPUs (AMD EPYC).", "rev-vdW-DF2 relaxation with a search for a lower electronic state in our DFT code, 3 runs (108 atoms): 225 to 402 s each on 16 vCPUs (AMD EPYC 9755).", "r²SCAN+rVV10 spin–orbit single point in our DFT code (108 atoms): 22 s on one H100.", "r²SCAN+rVV10 spin–orbit single point with a search for a lower electronic state in our DFT code, 3 runs (108 atoms): 24 to 44 s each on one H100."]}